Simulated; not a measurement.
{"formula": "Ba2CuZrSe5", "space_group": "Cmc2_1", "property": "band gap", "method": {"name": "HSE06, without phonons or spin–orbit coupling", "program": "dft", "known_error": "In our tests HSE06 closed several narrow gaps, of up to 0.3 eV, and an optical one of 0.75 eV. A zero can also be false where the real crystal has a lower symmetry."}, "notes": ["The calculation keeps the crystal's symmetry, so it could miss a gap that needs orbitals or charges to order, or atoms to pair."], "values": {"band_gap_eV": 0.0}, "structure": {"cell": {"a": 4.093, "b": 18.345, "c": 12.973}, "sites": [["Ba", "4a", 0, 0.1217, 0], ["Ba", "4a", 0, 0.1227, 0.364], ["Cu", "4a", 0, 0.4366, 0.2623], ["Zr", "4a", 0, 0.1942, 0.676], ["Se", "4a", 0, 0.0444, 0.6691], ["Se", "4a", 0, 0.3024, 0.0372], ["Se", "4a", 0, 0.3053, 0.3187], ["Se", "4a", 0, 0.3384, 0.681], ["Se", "4a", 0, 0.4986, 0.4224]], "relaxed_in": "r²SCAN+rVV10", "starting_structure": "a calculated one from the Alexandria database"}, "ground_state": {"method": "r²SCAN+rVV10", "program": "dft", "energy_above_hull_meV_per_atom": 54, "band_gap_eV": 0.0, "magnetic_order": "none"}, "run_times": {"this_property": ["HSE06 single point with band energies (18 atoms, 60 k-points, bands at 4 k-points): 86 s on 32 vCPUs (Intel Xeon).", "HSE06 single point (18 atoms, 60 k-points): 85 s on 32 vCPUs (Intel Xeon).", "Together these used 91 vCPU-minutes."]}}